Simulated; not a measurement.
{"formula": "Na2BiS3", "space_group": "P-1", "property": "electric field gradients and quadrupole couplings", "method": {"name": "r²SCAN", "program": "dft", "known_error": "In our tests on 74 crystals, 83 quadrupole couplings of various elements lay typically 10% from the measured ones, and within 25% four times in five, though small ones can be far off."}, "notes": ["The gradients are for atoms at rest. Vzz is the tensor's principal value of largest size. A coupling is the size of eQVzz/h, for the isotope's tabulated quadrupole moment Q (Stone, IAEA, INDC(NDS)-0833, 2021, and for Bi arXiv:2503.19488). A site's number counts its element's sites in the structure's order. The gradients are calculated with harder PAW data than usual, which can change the gradients at elements other than Bi by about a tenth.", "Spin–orbit coupling is left out, which can move the gradients at and beside Bi. In our tests it moved some heavy elements' by next to nothing, and Bi's in Bi₂Se₃ by over half.", "The remaining notes are on the crystal's structure and ground state.", "Without spin–orbit coupling, the gap in r²SCAN of a compound of Pb, Bi or Po can be far wider than the real one, as it is in PbTe and Bi₂Te₃.", "With spin–orbit coupling a gap in r²SCAN is usually too narrow, so it needn't be nearer the real one than the gap without."], "caution": "Some of these results are doubtful; see the notes after them.", "values": {"sites": {"Na1": {"Vzz_1e21_V_per_m2": -1.42, "asymmetry": 0.58, "isotope": "23Na", "quadrupole_coupling_size_MHz": 3.58, "highest_NQR_line_MHz": 1.89}, "Na2": {"Vzz_1e21_V_per_m2": 0.78, "asymmetry": 0.6, "isotope": "23Na", "quadrupole_coupling_size_MHz": 1.95, "highest_NQR_line_MHz": 1.03}, "Bi": {"Vzz_1e21_V_per_m2": -34.7, "asymmetry": 0.99, "isotope": "209Bi", "quadrupole_coupling_size_MHz": 354, "highest_NQR_line_MHz": 54.1}, "S1": {"Vzz_1e21_V_per_m2": 13.0, "asymmetry": 0.26, "isotope": "33S", "quadrupole_coupling_size_MHz": 21.9, "highest_NQR_line_MHz": 11.1}, "S2": {"Vzz_1e21_V_per_m2": -10.6, "asymmetry": 0.74, "isotope": "33S", "quadrupole_coupling_size_MHz": 17.8, "highest_NQR_line_MHz": 9.7}, "S3": {"Vzz_1e21_V_per_m2": 26.6, "asymmetry": 0.22, "isotope": "33S", "quadrupole_coupling_size_MHz": 44.7, "highest_NQR_line_MHz": 22.5}}}, "structure": {"cell": {"a": 5.825, "b": 6.735, "c": 8.152, "alpha": 105.58, "beta": 97.51, "gamma": 105}, "sites": [["Na", "2i", 0.1127, 0.3055, 0.0831], ["Na", "2i", 0.1356, 0.3111, 0.5909], ["Bi", "2i", 0.4917, 0.9863, 0.2586], ["S", "2i", 0.0658, 0.9763, 0.7491], ["S", "2i", 0.3781, 0.7025, 0.4186], ["S", "2i", 0.4, 0.5927, 0.9541]], "relaxed_in": "r²SCAN", "starting_structure": "a calculated one from the Alexandria database"}, "ground_state": {"method": "r²SCAN", "program": "dft", "energy_above_hull_meV_per_atom": 63, "magnetic_order": "none"}, "notes_on_the_results": {"notes": ["By Löwdin's projections, Bi's p orbital along the axis of Vzz holds 0.86 electrons, and the two across it 0.73 each on average. These counts move charge from anions to cations, so they compare only between sites with like neighbours, and to about 0.03 electron. In our tests an imbalance of under 0.2 electron followed the gradient poorly.", "Where the asymmetry is near 1, Vzz's sign and axis say little."]}, "run_times": {"this_property": ["r²SCAN single point with electric field gradients (12 atoms, 140 k-points, 800 eV cutoff): 10 s on 16 vCPUs (AMD EPYC).", "r²SCAN single point (12 atoms, 140 k-points): 7 s on 16 vCPUs (AMD EPYC).", "Together these used 4.5 vCPU-minutes."]}}